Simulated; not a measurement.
{"formula": "RbCeTeSe", "space_group": "R3m", "property": "magnetic ordering temperature, exchange couplings and magnons", "method": {"name": "r²SCAN+rVV10 fit to collinear orders' energies, with a classical Monte Carlo", "program": "The DFT code and UppASD 6.0.2", "known_error": "Our tests had too few crystals with such spins to give its error."}, "notes": ["These values belong to the calculated collinear order, which may well not be the real one, and another order would have others.", "The couplings are from the energies of collinear orders, with the relaxed crystal held. 14 runs were made, in cells of up to 16 atoms. The k-meshes have 36 to 100 points.", "The Curie–Weiss temperature is much rougher than an ordering temperature, and can have the wrong sign where couplings compete.", "With the same couplings, quantum spins S would have mean-field and Curie–Weiss temperatures (S + 1)/S times as large as these classical ones.", "The remaining notes are on the crystal's structure and ground state.", "r²SCAN leaves the 4f electron of trivalent Ce at the Fermi level, which can make an insulator a metal. A partly filled 4f shell has several states in r²SCAN, and a calculation can end in one that is up to 0.1 eV per atom above the lowest.", "r²SCAN+rVV10 can choose the wrong magnetic order, or give one to a crystal that really has none."], "caution": "Some of these results are doubtful; see the notes after them.", "values": {"neel_temperature_K": null}, "structure": {"cell": {"a": 4.523, "c": 24.492}, "sites": [["Rb", "3a", 0, 0, 0], ["Ce", "3a", 0, 0, 0.49], ["Te", "3a", 0, 0, 0.2319], ["Se", "3a", 0, 0, 0.7616]], "relaxed_in": "r²SCAN+rVV10", "starting_structure": "a calculated one from the Open Quantum Materials Database"}, "ground_state": {"method": "r²SCAN+rVV10", "program": "dft", "energy_above_hull_meV_per_atom": 11, "magnetic_order": "antiferromagnetic", "kind_of_order_is_decided_in_this_method": false}, "notes_on_the_results": {"notes": ["Because of the f moments of Ce, none of the figures below is given as a value.", "They are fitted to E = −Σ J e·e over pairs of unit vectors, so a positive J favours parallel spins. There are 4 couplings, out to 9.0 Å, which take in those of longer bonds. Of the couplings, 1 is too small to tell from none, and taken as none. The fit misses the energies by 0.00 meV per spin, where those energies span 0.83 meV per spin. The spins are Ce 1.0 μB, by the orders' net moments. Spin–orbit coupling is left out, and the functional describes the f moments of Ce badly, so what follows may be far from the truth. One of the orders lies 0.16 meV per spin below the calculated order.", "The chief couplings in meV, each with the first atom's number of such neighbours and how their spins lie: Ce–Ce −0.19 (6 at 4.52 Å, 67% opposed), +0.02 (6 at 7.83 Å, 67% opposed), −0.03 (6 at 9.05 Å, parallel).", "All of one atom's couplings add up to: Ce +0.17 meV. In such a sum each counts as positive where it favours this order. In the model, parallel spins lie 0.67 meV per spin above this order, with the structure held.", "Cooled in UppASD, the model ends in a spiral or canted state, 0.32 meV per spin below this order. That gain is 78.6% of the cooled state's energy. In that state the Ce–Ce pairs at 4.52 Å that are parallel in this order have a mean cosine of −0.50, and the Ce–Ce pairs at 4.52 Å that are opposed in this order have a mean cosine of −0.50.", "In a classical Monte Carlo (UppASD) the cooled state orders at 1.4 K, against 3.1 K in mean field. That state isn't the collinear order that was calculated. In one direction its order has next to no stiffness, since its layers or chains are hardly coupled or since couplings cancel, and a lone layer or chain of such spins never quite orders. So the Monte Carlo's figure is only an estimate: the temperature at which the order spreads across the finite sample that was simulated, or across one of its layers. Whether and where the real crystal orders would depend on its anisotropy and on quantum fluctuations, which are left out. The Curie–Weiss temperature is −4.5 K for these classical spins.", "The remaining notes are on the crystal's structure and ground state.", "The magnetic order is undecided, since the lowest states are too close to rank with confidence.", "Beside the open 4f shell of trivalent Ce, the gap in r²SCAN+rVV10 usually opens at the 4f levels, and one of this size was typically a third of HSE06's in our tests."]}, "run_times": {"this_property": ["r²SCAN+rVV10 single point, 4 runs (8 atoms, spin-polarised): from 2.2 min to 2.8 min (both of those: 100 k-points) on 4 vCPUs (Intel Xeon), summing to 10 min.", "r²SCAN+rVV10 single point, 10 runs (spin-polarised): from 36 s (8 atoms, 80 k-points) to 3.4 min (16 atoms, 48 k-points) on 16 vCPUs, summing to 21 min.", "UppASD, classical Heisenberg Monte Carlo temperature scan with the model's ground state (2 spins and 18 couplings per cell, supercells of some thousands of spins): 81 s on 16 vCPUs (AMD EPYC).", "Together these used 6.6 vCPU-hours."]}}